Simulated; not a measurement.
{"formula": "Bi4Si3O12", "space_group": "I-43d", "property": "relaxed structure and ground state", "method": {"name": "LAK", "program": "VASP 6.6.1", "in_general": "The crystal is relaxed with density functional theory in VASP, a plane-wave PAW code, using LAK, a meta-GGA functional, with spin. DFT starts from a learned potential's guess (PET-MAD or PET-OMat) where that lies near the starting structure, and from the starting structure too where the guess goes far. A few collinear magnetic orders are tried wherever a moment survives, and the relaxation keeps the starting symmetry unless such an order lowers it. All this is at 0 K, for perfectly ordered crystals, without zero-point energy, spin–orbit coupling, a Hubbard U or long-range dispersion forces. VASP gives the energies, forces and stresses, and our own optimiser moves the atoms and the cell, with the stress corrected for the finite cutoff.", "caveats": ["Spin–orbit coupling, which is left out, may narrow this gap. In our tests on 266 insulators with bismuth, pooled over methods from PBE and r²SCAN to hybrids and G₀W₀, it took 0.45 eV off the gap in the median, and up to 1.7."]}, "values": {"volume_Å3_per_atom": 14.83, "density_g_per_cm3": 6.56, "formation_energy_eV_per_atom": -2.194, "band_gap_eV": 4.56, "least_direct_gap_eV": 4.64, "magnetic_order": "none"}, "structure": {"cell": {"a": 10.406}, "sites": [["Bi", "16c", 0.0847, 0.0847, 0.0847], ["Si", "12a", 0.375, 0, 0.25], ["O", "48e", 0.0387, 0.1167, 0.6908]], "relaxed_in": "LAK", "starting_structure": "a measured one from the Crystallography Open Database", "before_relaxation": {"space_group": "I-43d", "cell": {"a": 10.287}, "sites": [["Bi", "16c", 0.0849, 0.0849, 0.0849], ["Si", "12a", 0.375, 0, 0.25], ["O", "48e", 0.0389, 0.119, 0.691]]}}, "measured": ["Measured at an unlisted temperature: a = 10.287 Å (Zeitschrift für Kristallographie 212, 48, 1997; COD 9011510). The relaxed volume is 3.5% larger. In the measured cell, the relaxed fractional coordinates put every atom within 0.03 Å of its measured place."], "notes_on_the_results": {"notes": ["Relaxed Bi₄Si₃O₁₂: space group I-43d, 38 atoms in the primitive cell, 14.83 Å³ per atom, 6.56 g/cm³", "Neighbours: Bi has 6 O (3 at 2.20 and 3 at 2.64 Å). Si has 4 O at 1.63 Å [SiO₄ tetrahedron]. O has 1 Si at 1.63 Å and 2 Bi at 2.20 and 2.64 Å. The shortest Bi–Si distance is 3.59 Å and Bi–Bi 3.87 Å.", "Formation energy: −2.194 eV per atom, from rhombohedral Bi (space group R-3m), Si (space group Fd-3m) and O₂ molecules.", "Magnetism: no moments survive from a start with parallel spins.", "Band gap (LAK): 4.56 eV, indirect, from H to a point near k = (0.54, 0, 0). At their nearest, the two edges' k-points lie 0.28 Å⁻¹ apart. The least direct gap is 4.64 eV, at a point near k = (0.8, 0, 0). Spin–orbit coupling, which is left out, may narrow this gap. In our tests on 266 insulators with bismuth, pooled over methods from PBE and r²SCAN to hybrids and G₀W₀, it took 0.45 eV off the gap in the median, and up to 1.7. Here k is in the reciprocal axes of the conventional cell."]}, "run_times": {"this_calculation": ["The learned potential PET-MAD, first guess at the structure, which DFT may not use (38 atoms): 10 s on 4 vCPUs (AMD EPYC).", "VASP, LAK single point, 2 runs (38 atoms): 11 min (2×2×2 k-mesh, spin-polarised, light settings) and 18 min (32 k-points) on 4 vCPUs (AMD EPYC).", "The learned potential PET-OMat, finite-difference Hessian to precondition DFT's relaxation (38 atoms): 7 s on 4 vCPUs (AMD EPYC).", "VASP, LAK relaxation (38 atoms, 2×2×2 k-mesh, 3 steps): 7.9 min on 16 vCPUs (AMD EPYC).", "VASP, LAK single point with band energies (38 atoms, 3×3×3 k-mesh, bands at 58 k-points): 52 min on 16 vCPUs (AMD EPYC).", "Together these used 18 vCPU-hours."]}}